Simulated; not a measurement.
{"formula": "Co5Cu", "space_group": "Amm2", "property": "magnetic ground state among collinear orders", "method": {"name": "r²SCAN", "program": "dft", "known_error": "On metals of V to Ni other than oxides and halides in our tests, it told rightly whether a magnet has a net moment or is an antiferromagnet in 82 of 96, made strong magnets' net moments 14% too large on average, and gave moments to 13 of 22 that have no magnetic order. Its competing phases and elements may have used any of our builds. Put on one zero, their energies agreed within 0.13 meV per atom in nine of ten, but about one magnetic run in fifty ended in another state."}, "notes": ["The moments are spins alone, and a site's is that within a sphere whose radius is about 0.4 of its atom's shortest bond.", "A label such as Co1 counts that element's sites, in the structure's order.", "Moments that are too large can reverse the polarisation's sign, as they do in iron.", "r²SCAN puts the magnetic metals Cr, Fe and Co too low in energy beside many of their compounds, so one that has been made can seem unstable, most of all where that element is among its competing phases.", "In our tests r²SCAN made most magnetic metals' net moments too large, a few by over half. A weak moment can be several times too large, and even a large one may not be real."], "caution": "Some of these results are doubtful; see the notes after them.", "values": {"magnetic_order": "ferromagnetic", "kind_of_order_is_decided_in_this_method": true, "net_moment_μB_per_formula_unit": 8.91, "magnetisation_T": 1.6, "site_moments_μB": {"Co1": 1.92, "Co2": 1.92, "Co3": 1.91, "Co4": 1.89, "Co5": 1.9, "Cu": 0.06}, "spin_polarisation_at_fermi_level_percent": -61, "list_of_orders": [{"order": "parallel spins", "energy_meV_per_magnetic_atom": 0}, {"order": "spins opposed in none of the Co3–Co5 pairs at 2.44 Å, none of the Co4–Co5 pairs at 2.45 Å, none of the Co1–Co4 pairs at 2.46 Å, none of the Co2–Co3 pairs at 2.47 Å and all of the Co1–Co2 pairs at 2.53 Å", "energy_meV_per_magnetic_atom": 77}, {"order": "spins opposed in none of the Co3–Co5 pairs at 2.44 Å, none of the Co4–Co5 pairs at 2.45 Å, all of the Co1–Co4 pairs at 2.46 Å, none of the Co2–Co3 pairs at 2.47 Å and none of the Co1–Co2 pairs at 2.53 Å", "energy_meV_per_magnetic_atom": 121}, {"order": "spins opposed in all of the Co3–Co5 pairs at 2.44 Å, all of the Co4–Co5 pairs at 2.45 Å, none of the Co1–Co4 pairs at 2.46 Å, all of the Co2–Co3 pairs at 2.47 Å and none of the Co1–Co2 pairs at 2.53 Å", "energy_meV_per_magnetic_atom": 156}]}, "structure": {"cell": {"a": 4.035, "b": 2.476, "c": 12.971}, "sites": [["Co", "2a", 0, 0, 0], ["Co", "2a", 0, 0, 0.3302], ["Co", "2a", 0, 0, 0.6657], ["Co", "2b", 0.5, 0, 0.1089], ["Co", "2b", 0.5, 0, 0.7718], ["Cu", "2b", 0.5, 0, 0.441]], "relaxed_in": "r²SCAN", "starting_structure": "a calculated one from the Alexandria database"}, "ground_state": {"method": "r²SCAN", "program": "dft", "energy_above_hull_meV_per_atom": 76}, "notes_on_the_results": {"notes": ["By their coarse meshes of k-points, the list's energies can be several meV off.", "The polarisation is averaged over about 0.1 eV, and is negative since it favours the minority spin.", "This is the lowest state found from 40 collinear starts. The list's distances and energies, per Co, are from rougher runs with fewer k-points, on the structure relaxed from parallel spins. With the two compared states relaxed and with the full k-points, the best other state lies 68 meV per Co higher. The list leaves out further states, from +153 up."]}}